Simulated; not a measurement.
{"formula": "GaTiSe3", "space_group": "Pnma", "property": "electric field gradients and quadrupole couplings", "method": {"name": "r²SCAN+rVV10", "program": "dft", "known_error": "In our tests on 74 crystals, none a known magnet or with a U, 83 quadrupole couplings lay typically 10% from the measured ones, but small ones can be far off, and in four salts with nearly degenerate d orbitals Fe's Mössbauer splittings were mostly 1.6 to 3 times too large."}, "notes": ["The gradients are for atoms at rest. Vzz is the tensor's principal value of largest size. A coupling is the size of eQVzz/h, for the isotope's tabulated quadrupole moment Q (Stone, IAEA, INDC(NDS)-0833, 2021). A site's number counts its element's sites in the structure's order.", "The gradients are those of the magnetic state, whose order, uneven filling of the orbitals or slight distortion can give a site a gradient or an asymmetry that the structure's symmetry forbids. Where it makes a site's atoms differ, the largest is given. An NQR line leaves out the hyperfine field of that order, which would split it.", "The remaining notes are on the crystal's structure and ground state.", "r²SCAN+rVV10 can choose the wrong magnetic order, or give one to a crystal that really has none."], "caution": "The crystal's structure or ground state is in some doubt; see the notes after the results.", "structure": {"cell": {"a": 10.404, "b": 3.723, "c": 12.531}, "sites": [["Ga", "4c", 0.2081, 0.25, 0.2106], ["Ti", "4c", 0.4213, 0.25, 0.9025], ["Se", "4c", 0.2551, 0.25, 0.3961], ["Se", "4c", 0.4055, 0.25, 0.1043], ["Se", "4c", 0.4303, 0.25, 0.6798]], "relaxed_in": "r²SCAN+rVV10", "starting_structure": "a calculated one from the Open Quantum Materials Database"}, "values": {"sites": {"Ga": {"Vzz_1e21_V_per_m2": 4.03, "asymmetry": 0.31, "Vzz_axis": "towards a neighbouring Se", "isotope": "69Ga", "quadrupole_coupling_size_MHz": 16.7, "highest_NQR_line_MHz": 8.46}, "Ti": {"Vzz_1e21_V_per_m2": -3.17, "asymmetry": 0.59, "isotope": "49Ti", "quadrupole_coupling_size_MHz": 18.9, "highest_NQR_line_MHz": 3.91}, "Se1": {"Vzz_1e21_V_per_m2": 12.8, "asymmetry": 0.1}, "Se2": {"Vzz_1e21_V_per_m2": 13.7, "asymmetry": 0.23}, "Se3": {"Vzz_1e21_V_per_m2": -14.6, "asymmetry": 0.72}}}, "ground_state": {"method": "r²SCAN+rVV10", "program": "dft", "energy_above_hull_meV_per_atom": 58, "magnetic_order": "antiferromagnetic"}, "notes_on_the_results": {"notes": ["By Löwdin's projections, Ga's p orbital along the axis of Vzz holds 0.59 electrons, and the two across it 0.59 each on average. These counts move charge from anions to cations, so they compare only between sites with like neighbours, and to about 0.03 electron. In our tests an imbalance of under 0.2 electron followed the gradient poorly.", "The remaining notes are on the crystal's structure and ground state.", "Calculated moments can open a gap as narrow as this crystal's in one that is really a metal, as r²SCAN's do in TaSe₂, though a real gap may also be wider."]}, "run_times": {"this_property": ["r²SCAN+rVV10 single point with electric field gradients (20 atoms, 84 k-points, spin-polarised): 1.7 min on 16 vCPUs (AMD EPYC).", "r²SCAN+rVV10 single point (20 atoms, 84 k-points, spin-polarised): 83 s on 16 vCPUs (AMD EPYC).", "Together these used 50 vCPU-minutes."]}}